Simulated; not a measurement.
{"formula": "Co2MnGa", "space_group": "Fm-3m", "property": "vacancy", "of": {"defect": "Mn vacancy", "ends_as": "Co on Mn's site beside a vacancy of Co", "charge": 0}, "method": {"name": "r²SCAN supercell, relaxed in a fixed cell", "program": "dft", "known_error": "In 25 pure metals the vacancy's energy was 0.3 eV from the measured one on average and up to 1.1 eV off; no alloy or metallic compound was checked, and of magnetic compounds only two oxides, whose O vacancies were 0.3 and 0.9 eV too high."}, "notes": ["It is in a ferromagnetic supercell of 64 atoms that repeats every 9.8 Å.", "In the compound the chemical potential of Mn is at most its element's, and wherever it is lower, the vacancy costs less by as much.", "The remaining notes are on the crystal's structure and ground state.", "r²SCAN puts the magnetic metals Cr, Fe and Co too low in energy beside many of their compounds, so one that has been made can seem unstable, most of all where that element is among its competing phases.", "r²SCAN can give a metal moments that are too large, or that the real one lacks, and can choose the wrong order."], "structure": {"cell": {"a": 5.677}, "sites": [["Co", "8c", 0.25, 0.25, 0.25], ["Mn", "4a", 0, 0, 0], ["Ga", "4b", 0.5, 0.5, 0.5]], "relaxed_in": "r²SCAN", "starting_structure": "a calculated one from the Materials Project"}, "values": {"formation_energy_with_its_atom_put_in_its_element_eV": 1.09, "the_same_with_no_atom_moved_eV": 2.62, "element_as": "antiferromagnetic δ-Mn (space group Im-3m, lower in r²SCAN than its usual form)", "change_of_net_moment_muB": 3.5}, "ground_state": {"method": "r²SCAN", "program": "dft", "energy_above_hull_meV_per_atom": 1, "magnetic_order": "ferromagnetic"}, "notes_on_the_results": {"notes": ["Relaxing moves the nearest atoms: 8 Co by 0.03 to 2.42 Å inwards; 6 Ga by 0.02 Å outwards on average. One Co atom moves into the empty site and leaves its own, so the defect is an antisite beside a vacancy of Co. The distances that shorten by 0.4 Å or more, to under 3.6 Å, are 3 Co–Co from 4.01 to 2.41 Å, 3 Co–Co from 2.84 to 2.41 Å, 1 Co–Co from 4.92 to 2.43 Å and 3 Co–Ga from 4.71 to 2.91 Å.", "A learned potential (PET-OMat) gave DFT its first guess. It also pushed the atoms around this vacancy to look for other minima, and the lowest that it reached in that way led DFT to the form that counts. Such a search can miss a still lower one. Also relaxed: the same site from its first guess, 0.26 eV higher (its largest move is Co's 0.26 Å)."]}, "run_times": {"this_property": ["The learned potential PET-OMat, relaxations of a supercell with a vacancy (63 atoms, 1 defect position): 52 s on 16 vCPUs (AMD EPYC).", "r²SCAN relaxation in a fixed cell, 3 runs (3×3×3 k-mesh, spin-polarised): from 63 s (63 atoms, 6 steps) to 2.1 min (63 atoms, 4 steps) on 16 vCPUs (AMD EPYC), summing to 4.7 min.", "r²SCAN single point, 2 runs (4 atoms, spin-polarised): 6 s (432 k-points) and 11 s (3,456 k-points) on 4 vCPUs (AMD EPYC).", "r²SCAN single point, 2 runs (63 atoms, spin-polarised): 89 s (3×3×3 k-mesh) and 6.4 min (6×6×6 k-mesh) on 16 vCPUs (AMD EPYC).", "Together these used 3.6 vCPU-hours.", "Its runs, timed or not, include those on the perfect crystal, but not any shared ones behind its element's energy."]}}